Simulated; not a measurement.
{"formula": "MgAs2O6", "space_group": "P6_3/mcm", "property": "electric field gradients and quadrupole couplings", "method": {"name": "r²SCAN", "program": "dft", "known_error": "In our tests on 74 crystals, 83 quadrupole couplings of various elements lay typically 10% from the measured ones, and within 25% four times in five, though small ones can be far off."}, "notes": ["The gradients are for atoms at rest. Vzz is the tensor's principal value of largest size. A coupling is the size of eQVzz/h, for the isotope's tabulated quadrupole moment Q (Stone, IAEA, INDC(NDS)-0833, 2021).", "The remaining notes are on the crystal's structure and ground state.", "The gap in r²SCAN is typically 20 to 30% too narrow, by our tests."], "structure": {"cell": {"a": 4.751, "c": 9.483}, "sites": [["Mg", "2a", 0, 0, 0.25], ["As", "4d", "1/3", "2/3", 0], ["O", "12k", 0.363, 0, 0.1072]], "relaxed_in": "r²SCAN", "starting_structure": "a guess, made by putting other elements into another crystal's structure, and relaxing or resizing it with learned potentials"}, "values": {"sites": {"Mg": {"Vzz_1e21_V_per_m2": -0.92, "asymmetry": 0.0, "isotope": "25Mg", "quadrupole_coupling_size_MHz": 4.42, "highest_NQR_line_MHz": 1.33}, "As": {"Vzz_1e21_V_per_m2": 1.84, "asymmetry": 0.0, "Vzz_axis": "along c", "isotope": "75As", "quadrupole_coupling_size_MHz": 13.8, "highest_NQR_line_MHz": 6.91}, "O": {"Vzz_1e21_V_per_m2": -12.6, "asymmetry": 0.58, "isotope": "17O", "quadrupole_coupling_size_MHz": 7.81, "highest_NQR_line_MHz": 2.21}}}, "ground_state": {"method": "r²SCAN", "program": "dft", "energy_above_hull_meV_per_atom": 47, "magnetic_order": "none"}, "notes_on_the_results": {"notes": ["By Löwdin's projections, As's p orbital along the axis of Vzz holds 0.66 electrons, and the two across it 0.66 each on average. These counts move charge from anions to cations, so they compare only between sites with like neighbours, and to about 0.03 electron. In our tests an imbalance of under 0.2 electron followed the gradient poorly.", "The remaining notes are on the crystal's structure and ground state.", "The crystal lies 47 meV per atom above another structure of this formula, one built by analogy with a form of CaAs₂O₆, in space group P-31m."]}, "run_times": {"this_property": ["r²SCAN single point with electric field gradients (18 atoms, 256 k-points): 10 s on 4 vCPUs (AMD EPYC).", "r²SCAN single point (18 atoms, 256 k-points): 13 s on 4 vCPUs (AMD EPYC).", "Together these used 92 vCPU-seconds."]}}